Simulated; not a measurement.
{"material": "amorphous InGaZnO₄", "defect": "C in place of Zn", "method": "These results are calculated by density functional theory, in the hybrid HSE06 unless a key names another functional. The film is modelled by 6 periodic cells, with no surface, which were chosen from 8 for a low energy and a wide gap. First the learned potential PET-MAD-S 1.6 quenched them from the melt at about 60 K/ps, with springs to keep hot anions from pairing. r²SCAN then aged each by keeping whichever of over 100 local disturbances lowered it, and r²SCAN+rVV10 relaxed it to zero stress. Plain r²SCAN then relaxed its atoms once more. Each site is a random Zn atom of a cell. The film only relaxes about the defect, and isn't melted or annealed with it, so an impurity that was there during growth may be bonded otherwise. Our plane-wave PAW DFT code relaxed each charge at fixed volume and spin, first in r²SCAN (500 eV) from distorted starts and from the neighbouring charges' structures, and then in HSE06 (450 eV) from the best of those, at the k-point (¼, ¼, ¼), with Γ too for the band edges. Spin–orbit coupling and zero-point motion are left out. Charged cells have Kumagai and Oba's correction, and vertical levels that of Gake et al., both in our own code, with the film's dielectric constants from perturbation theory in r²SCAN, at Γ in one to three of its cells.", "known_error": "In our tests, mostly on vacancies, H and main-group guests in oxides and nitrides, a site's thermodynamic level in HSE06 moved by 0.05 eV in VASP at the same structures (root mean square), by 0.2 in a cell four times as large, and by 0.2 with 60% more starts, which moved a mean of six sites by 0.1. Most hardly moved, and a few by 1 eV or more. Those starts moved HSE06's vertical levels by 0.4 eV, and formation energies in both HSE06 and r²SCAN by 0.2, apart from two sites in Si₃N₄. Where we compared them, HSE06's gaps of such cells lay from about 1.5 eV under measured ones (SiO₂ and AlN) to about 1 over (Nb₂O₅), so whether a level near an edge is in a real film's gap isn't settled.", "check_against_measurements": "In HSE06, eleven vertical levels in amorphous oxides were 0.9 eV from measured absorption, photoemission and detrapping energies (root mean square), which misses our bar of 0.6, though an absorption also has the attraction that these leave out. The error in a change was 1.2 eV, against 2.1 for predicting none. HSE06's thermodynamic levels in two silicate glasses failed against redox potentials in melts: under 80% of pairs were in order, and changes were worse than predicting none. A melt compensates each charge and these cells don't, and the errors follow the defect's charge, by about 1 eV for each unit.", "definitions": "A level is the Fermi level at which two relaxed charges are equal in energy, whatever barrier lies between them. A vertical level keeps the atoms of its first charge, and has no attraction between electron and hole. Each method's edges are its own highest filled and lowest empty levels of the same cell with nothing added. They can be tail states, and they and the film's own traps can lie on the miscoordinated atoms that a fast quench leaves. U is the level at which a charge gains an electron less that at which it loses one. It is given only at sites where every carrier is on or beside the defect, and the spin on the C changes in both steps with no bond between anions made or broken, so its mean needn't be the difference of the mean levels. A carrier counts as spread if under about half of it lies in a sphere of 15 atoms' volume. So small a cell can't hold a shallow, hydrogen-like state. A state with no unpaired electron is spin-restricted. Each method has its own state of each charge, which is the lowest that it found, except that one with a spread carrier has to be 0.7 eV lower to count, and one with a carrier trapped elsewhere 0.5 eV. Charges that weren't tried can be lower, as the film itself can trap further carriers. A bond is any contact within 0.45 Å of the covalent radii's sum that no third atom bridges at over 80°. Formation energies have the Fermi level at the method's own valence edge, and exchange atoms with graphite and hcp Zn. They leave out what the glass itself gained, where undoing the defect shows a gain. If the C held all the change, its formal valence would be the charge plus 2. An atom's spin or share is that in its Voronoi cell.", "charges_tried": ["+2", "+1", "0", "−1"], "site": "5 of 6", "place_angstrom": [5.28, 6.62, 10.97], "bonds_of_the_Zn_that_was_there_in_r2scan": "O at 1.95, O at 1.98, O at 2.08, O at 2.08 Å", "the_host_cells_atoms_by_number_of_bonds_in_r2scan": {"Ga": {"4": 8, "5": 6, "6": 1}, "In": {"5": 9, "6": 6}, "O": {"3": 26, "4": 33, "5": 1}, "Zn": {"4": 9, "5": 6}}, "structure_before_relaxing_made_from_the_r2scan_host": {"lattice_angstrom": [[10.6, -0.059, 0.395], [-0.066, 11.175, 0.141], [0.393, 0.138, 10.858]], "positions_angstrom": {"Ga1": [1.38, 1.58, 4.5], "Ga2": [7.53, 7.0, 7.79], "Ga3": [9.62, 3.79, 11.62], "Ga4": [6.83, 8.03, 1.94], "Ga5": [9.24, 5.79, 5.77], "Ga6": [1.79, 3.6, 10.09], "Ga7": [7.7, 9.01, 9.91], "Ga8": [8.9, 9.95, 2.84], "Ga9": [10.63, 9.94, 10.48], "Ga10": [6.16, 10.02, 4.34], "Ga11": [10.18, 0.3, 7.82], "Ga12": [4.55, 5.73, 8.02], "Ga13": [0.6, 0.94, 1.08], "Ga14": [3.79, 7.86, 2.95], "Ga15": [2.96, 10.73, 3.1], "In16": [4.74, 8.88, 8.29], "In17": [4.04, 1.18, 6.01], "In18": [5.61, 6.95, 5.17], "In19": [6.97, 5.19, 2.85], "In20": [2.23, 6.42, 6.03], "In21": [8.05, 1.34, 9.71], "In22": [6.56, 4.03, 5.97], "In23": [4.73, 2.64, 8.94], "In24": [10.04, 5.07, 8.82], "In25": [2.7, 0.05, 8.93], "In26": [8.59, 1.82, 3.44], "In27": [10.65, 8.45, 7.77], "In28": [0.81, 7.82, 3.64], "In29": [9.82, 7.12, 0.9], "In30": [0.23, 4.5, 3.02], "O31": [0.6, 2.84, 11.37], "O32": [8.21, 6.08, 9.19], "O33": [2.21, 4.14, 2.46], "O34": [0.51, 6.43, 2.05], "O35": [2.48, 11.25, 4.87], "O36": [0.88, 3.6, 8.49], "O37": [1.32, 8.24, 10.39], "O38": [10.33, 5.34, 10.89], "O39": [8.12, 6.76, 2.06], "O40": [5.58, 7.15, 3.04], "O41": [2.74, 2.77, 5.14], "O42": [0.54, 1.57, 6.31], "O43": [2.83, 6.67, 3.99], "O44": [5.39, 4.55, 9.18], "O45": [3.86, 10.44, 7.25], "O46": [8.47, 1.33, 7.61], "O47": [1.84, 1.09, 2.49], "O48": [6.68, 8.7, 5.5], "O49": [3.15, 2.37, 10.46], "O50": [8.86, 3.96, 2.55], "O51": [7.97, 11.05, 4.67], "O52": [1.2, -0.35, -0.07], "O53": [6.78, 8.56, 8.34], "O54": [3.13, 1.77, 7.86], "O55": [9.65, 8.81, 4.06], "O56": [5.58, 0.54, 4.77], "O57": [8.51, 3.34, 10.25], "O58": [6.19, 5.92, 7.02], "O59": [2.16, 9.14, 2.52], "O60": [5.65, 2.38, 6.96], "O61": [4.06, 10.01, 10.06], "O62": [4.07, 7.58, 6.56], "O63": [4.29, 9.35, 4.07], "O64": [10.51, 2.56, 4.36], "O65": [3.48, 7.29, 1.2], "O66": [7.12, 10.67, 10.28], "O67": [7.86, 2.65, 5.19], "O68": [10.95, 5.73, 5.14], "O69": [5.98, 4.92, 0.96], "O70": [9.68, 0.44, 2.34], "O71": [9.35, 9.18, 1.2], "O72": [4.34, 11.2, 1.99], "O73": [1.4, 8.38, 5.66], "O74": [4.21, 7.08, 9.25], "O75": [0.95, 6.62, 7.83], "O76": [9.0, 7.33, 6.73], "O77": [7.11, 1.85, 1.99], "O78": [5.32, 4.84, 4.45], "O79": [6.61, 8.07, 11.09], "O80": [1.01, 10.21, 8.31], "O81": [9.51, 10.02, 7.08], "O82": [9.87, 11.61, 9.85], "O83": [7.02, 9.69, 2.68], "O84": [9.47, 8.56, 9.65], "O85": [2.6, 5.19, 10.42], "O86": [4.55, 2.83, 2.53], "O87": [6.02, 1.85, 10.33], "O88": [9.13, 4.42, 7.02], "O89": [7.72, 5.6, 4.8], "O90": [3.25, 4.88, 7.04], "Zn91": [2.38, 8.95, 0.52], "Zn92": [7.26, 0.97, 6.08], "Zn93": [7.14, 4.77, 10.0], "Zn94": [3.66, 4.05, 3.83], "Zn95": [3.07, 9.4, 5.75], "Zn96": [8.57, 9.28, 5.63], "Zn97": [1.99, 3.18, 6.99], "Zn98": [5.12, -0.26, 0.12], "Zn99": [5.55, 1.21, 2.92], "Zn100": [2.28, 5.76, 1.36], "Zn101": [5.82, 2.95, 1.01], "Zn102": [2.97, 2.49, 1.53], "Zn103": [9.54, 2.65, 6.36], "Zn104": [2.14, 6.77, 9.43], "C105": [5.28, 6.62, 10.97]}}, "gap_in_hse06_ev": 2.5, "gap_in_r2scan_ev": 1.34, "levels": [{"charges": "+2/+1", "above_valence_edge_in_hse06_ev": null, "below_conduction_edge_in_hse06_ev": null, "notes_on_hse06": ["Here there is no value, as a carrier is spread over the cell at charge +1."]}, {"charges": "+1/0", "above_valence_edge_in_hse06_ev": null, "below_conduction_edge_in_hse06_ev": null, "notes_on_hse06": ["Here there is no value, as a carrier is spread over the cell at charge +1."]}, {"charges": "0/−1", "above_valence_edge_in_hse06_ev": null, "below_conduction_edge_in_hse06_ev": null, "notes_on_hse06": ["Here there is no value, as a carrier is spread over the cell at charge −1."]}, {"charges": "+2/0", "above_valence_edge_in_hse06_ev": 2.9, "below_conduction_edge_in_hse06_ev": -0.39, "above_valence_edge_in_r2scan_ev": 1.92, "notes_on_hse06": ["Here it lies above the conduction edge, so charge 0 is at best metastable."]}], "states_in_hse06": [{"charge": "+2", "unpaired_electrons": 0, "lowest_of_the_charges_tried_at_fermi_levels": "throughout the gap", "formation_energy_in_r2scan_ev": -0.57, "correction_included_in_hse06_ev": 0.23, "bonds_of_the_added_C": "O at 1.24, O at 1.27, O at 1.32 Å", "unpaired_electrons_tried_in_either_method": [0], "starts": {"HSE06": 1, "r²SCAN": 7}, "largest_force_ev_per_angstrom": 0.015, "relaxed_positions_of_atoms_that_moved_over_0.15_angstrom": {"Ga2": [7.38, 6.89, 7.78], "Ga7": [8.03, 9.51, 9.09], "Ga8": [8.9, 9.99, 2.99], "Ga10": [6.14, 9.95, 4.48], "Ga12": [4.35, 5.6, 8.11], "Ga14": [3.87, 7.92, 3.12], "In16": [4.72, 8.88, 8.46], "In18": [5.56, 6.72, 5.09], "In20": [2.12, 6.37, 6.14], "In24": [9.86, 4.92, 8.85], "In25": [2.63, 0.0, 8.81], "In26": [8.68, 1.97, 3.38], "In30": [0.39, 4.55, 2.97], "O33": [2.37, 4.25, 2.39], "O34": [0.67, 6.49, 2.01], "O39": [8.04, 6.82, 1.82], "O43": [3.41, 6.75, 4.51], "O48": [6.46, 8.52, 5.6], "O51": [7.93, 10.84, 4.87], "O55": [9.57, 8.77, 4.2], "O58": [6.0, 5.88, 7.0], "O62": [3.52, 7.27, 7.81], "O65": [3.71, 7.25, 1.26], "O66": [7.05, 10.72, 9.97], "O69": [6.12, 4.71, 1.16], "O70": [9.79, 0.44, 2.56], "O71": [9.56, 9.21, 1.4], "O72": [4.4, 10.99, 1.94], "O74": [4.78, 7.17, 10.04], "O75": [0.69, 6.53, 7.76], "O77": [7.23, 1.69, 1.97], "O78": [5.48, 4.65, 4.4], "O79": [5.99, 8.38, 11.41], "O80": [0.89, 10.25, 8.18], "O81": [9.06, 9.93, 7.5], "O85": [2.61, 5.27, 10.13], "O86": [4.55, 2.57, 2.54], "O90": [3.16, 4.77, 6.97], "Zn91": [2.16, 9.21, 0.58], "Zn93": [6.92, 5.01, 10.2], "Zn94": [3.81, 3.88, 3.8], "Zn95": [2.89, 9.53, 5.76], "Zn96": [8.41, 9.11, 5.77], "Zn99": [5.66, 1.0, 2.86], "Zn100": [2.37, 5.71, 1.09], "Zn101": [5.89, 2.84, 1.1], "Zn104": [1.99, 6.85, 9.24], "C105": [5.0, 7.62, 11.18]}}, {"charge": "+1", "unpaired_electrons": 1, "carriers": "some spread over the cell", "bonds_of_the_added_C": "O at 1.24, O at 1.28, O at 1.32 Å", "atoms_with_most_spin": [{"atom": "In28", "spin": 0.03, "from_the_added_atom_angstrom": 5.1, "bonds": "O at 2.00, O at 2.14, O at 2.19, O at 2.20, O at 2.29 Å"}], "unpaired_electrons_tried_in_either_method": [1], "starts": {"HSE06": 2, "r²SCAN": 11}, "largest_force_ev_per_angstrom": 0.031, "relaxed_positions_of_atoms_that_moved_over_0.15_angstrom": {"Ga2": [7.38, 6.89, 7.79], "Ga7": [8.03, 9.51, 9.1], "Ga8": [8.9, 9.98, 2.98], "Ga10": [6.14, 9.95, 4.49], "Ga12": [4.35, 5.59, 8.12], "Ga14": [3.86, 7.91, 3.12], "In16": [4.71, 8.87, 8.45], "In18": [5.56, 6.71, 5.1], "In20": [2.11, 6.35, 6.13], "In24": [9.86, 4.91, 8.85], "In26": [8.67, 1.96, 3.39], "In30": [0.39, 4.54, 2.97], "O33": [2.37, 4.25, 2.38], "O34": [0.67, 6.49, 2.01], "O39": [8.04, 6.81, 1.82], "O43": [3.42, 6.74, 4.51], "O48": [6.46, 8.52, 5.6], "O51": [7.92, 10.84, 4.88], "O55": [9.56, 8.77, 4.21], "O58": [5.99, 5.89, 7.01], "O62": [3.51, 7.26, 7.82], "O65": [3.71, 7.24, 1.25], "O66": [7.07, 10.71, 10.0], "O69": [6.11, 4.71, 1.16], "O70": [9.78, 0.44, 2.56], "O71": [9.56, 9.21, 1.4], "O72": [4.4, 10.99, 1.93], "O74": [4.81, 7.15, 10.04], "O75": [0.69, 6.51, 7.77], "O77": [7.24, 1.68, 1.96], "O78": [5.48, 4.64, 4.4], "O79": [5.99, 8.38, 11.42], "O80": [0.89, 10.25, 8.19], "O81": [9.06, 9.93, 7.51], "O85": [2.62, 5.27, 10.12], "O86": [4.55, 2.57, 2.54], "O90": [3.16, 4.75, 6.97], "Zn91": [2.17, 9.2, 0.57], "Zn93": [6.93, 4.99, 10.2], "Zn94": [3.81, 3.87, 3.81], "Zn95": [2.89, 9.52, 5.76], "Zn96": [8.41, 9.12, 5.78], "Zn99": [5.65, 1.0, 2.84], "Zn100": [2.36, 5.71, 1.08], "Zn101": [5.89, 2.84, 1.1], "Zn104": [1.98, 6.85, 9.23], "C105": [5.01, 7.6, 11.18]}}, {"charge": "0", "unpaired_electrons": 0, "carriers": "on or beside the defect", "formation_energy_in_r2scan_ev": 3.27, "bonds_of_the_added_C": "O at 1.29, O at 1.30, Zn at 2.07 Å", "unpaired_electrons_tried_in_either_method": [0, 2], "starts": {"HSE06": 1, "r²SCAN": 23}, "largest_force_ev_per_angstrom": 0.018, "relaxed_positions_of_atoms_that_moved_over_0.15_angstrom": {"Ga2": [7.46, 6.84, 7.93], "Ga3": [9.26, 3.93, 11.73], "Ga4": [6.81, 8.09, 2.09], "Ga6": [1.62, 3.57, 10.12], "Ga7": [8.05, 9.48, 9.07], "Ga12": [4.43, 5.66, 8.17], "In19": [7.1, 5.17, 3.03], "In24": [9.74, 4.77, 8.96], "O32": [7.97, 5.91, 9.34], "O42": [0.51, 1.41, 6.25], "O44": [5.24, 4.55, 9.35], "O50": [8.96, 3.98, 2.73], "O53": [6.68, 8.42, 8.42], "O57": [8.77, 3.19, 10.13], "O58": [6.06, 5.87, 7.1], "O59": [2.31, 9.09, 2.4], "O62": [4.02, 7.72, 6.35], "O65": [3.81, 7.03, 1.14], "O66": [7.08, 10.66, 9.99], "O69": [6.91, 4.47, 1.1], "O70": [9.85, 0.38, 2.54], "O71": [9.46, 9.16, 1.3], "O74": [3.87, 7.17, 9.01], "O75": [0.84, 6.51, 7.76], "O76": [8.92, 7.29, 6.87], "O77": [7.28, 1.66, 1.98], "O79": [5.97, 8.3, 11.49], "O81": [9.1, 9.89, 7.47], "O82": [9.74, 11.41, 9.83], "O85": [2.45, 5.17, 10.34], "O86": [4.68, 2.85, 2.41], "O89": [7.71, 5.73, 4.93], "Zn91": [2.26, 9.17, 0.44], "Zn93": [6.45, 5.64, 10.53], "Zn94": [3.78, 3.94, 3.82], "Zn100": [2.32, 5.67, 1.24], "Zn101": [6.02, 2.8, 0.95], "Zn104": [1.96, 6.74, 9.35], "C105": [5.34, 7.18, 11.37]}}, {"charge": "−1", "unpaired_electrons": 1, "carriers": "some spread over the cell", "bonds_of_the_added_C": "O at 1.29, O at 1.30, Zn at 2.07 Å", "atoms_with_most_spin": [{"atom": "In22", "spin": 0.03, "from_the_added_atom_angstrom": 6.3, "bonds": "O at 2.06, O at 2.12, O at 2.15, O at 2.18, O at 2.33 Å"}], "unpaired_electrons_tried_in_either_method": [1], "starts": {"HSE06": 2, "r²SCAN": 14}, "largest_force_ev_per_angstrom": 0.013, "relaxed_positions_of_atoms_that_moved_over_0.15_angstrom": {"Ga2": [7.45, 6.85, 7.93], "Ga3": [9.26, 3.93, 11.73], "Ga4": [6.8, 8.1, 2.09], "Ga6": [1.62, 3.57, 10.12], "Ga7": [8.05, 9.49, 9.08], "Ga12": [4.43, 5.65, 8.19], "In19": [7.09, 5.18, 3.03], "In24": [9.75, 4.79, 8.97], "O32": [7.98, 5.93, 9.35], "O42": [0.51, 1.41, 6.25], "O44": [5.25, 4.55, 9.38], "O50": [8.96, 3.98, 2.73], "O51": [8.0, 11.03, 4.81], "O53": [6.68, 8.43, 8.43], "O57": [8.76, 3.21, 10.13], "O58": [6.06, 5.88, 7.12], "O59": [2.31, 9.1, 2.4], "O62": [4.01, 7.73, 6.35], "O65": [3.81, 7.04, 1.14], "O66": [7.09, 10.66, 10.03], "O69": [6.91, 4.48, 1.1], "O70": [9.85, 0.39, 2.54], "O71": [9.47, 9.16, 1.31], "O74": [3.87, 7.17, 9.01], "O75": [0.83, 6.5, 7.77], "O76": [8.92, 7.3, 6.87], "O77": [7.28, 1.67, 1.98], "O79": [5.97, 8.3, 11.49], "O81": [9.1, 9.9, 7.49], "O82": [9.75, 11.42, 9.84], "O85": [2.45, 5.18, 10.34], "O86": [4.68, 2.86, 2.4], "O89": [7.71, 5.75, 4.93], "Zn91": [2.26, 9.18, 0.44], "Zn93": [6.45, 5.65, 10.53], "Zn94": [3.78, 3.95, 3.82], "Zn100": [2.31, 5.67, 1.24], "Zn101": [6.02, 2.81, 0.94], "Zn104": [1.96, 6.75, 9.35], "C105": [5.35, 7.19, 11.38]}}]}